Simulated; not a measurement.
{"formula": "K2AgAuCl6", "space_group": "C2/m", "property": "relaxed structure and formation energy", "method": {"name": "r²SCAN+rVV10", "program": "dft"}, "notes": ["A learned potential took the relaxation's first steps, and DFT finished it. No distortion of lower symmetry was looked for, except any that an order of spins or orbitals brings, so the crystal may be unstable against one.", "The values with spin–orbit coupling rest on a further run, with no atom moved. All the others leave it out.", "The hull is built from a list of measured and predicted phases of these elements, in the same method. Most of those were relaxed by a learned potential and then loosely by DFT, which in a few left the potential's cell as it was.", "In our tests the cohesive energies of 22 transition metals missed by 0.4 eV per atom on average, and a compound carries its elements' errors in proportion.", "A label such as Cl1 counts that element's sites, in the structure's order.", "The formation energy is relative to bcc K, fcc Ag, fcc Au and Cl₂ molecules.", "r²SCAN+rVV10 puts Cu's and Ag's filled d levels too high, so such a compound's gap is typically 1 to 2 eV too narrow, and can close."], "caution": "Some of these results are doubtful; see the notes after them.", "structure": {"cell": {"a": 9.841, "b": 10.106, "c": 6.981, "beta": 129.9}, "sites": [["K", "4g", 0, 0.2489, 0], ["Ag", "2c", 0, 0, 0.5], ["Au", "2d", 0, 0.5, 0.5], ["Cl", "4h", 0, 0.2676, 0.5], ["Cl", "4i", 0.1709, 0, 0.9472], ["Cl", "4i", 0.3264, 0, 0.6198]], "relaxed_in": "r²SCAN+rVV10", "before_relaxation": {"source": "a calculated one from the Alexandria database", "space_group": "C2/m", "cell": {"a": 10.261, "b": 10.336, "c": 7.08, "beta": 128.4}, "sites": [["K", "4g", 0, 0.2456, 0], ["Ag", "2c", 0, 0, 0.5], ["Au", "2d", 0, 0.5, 0.5], ["Cl", "4h", 0, 0.2707, 0.5], ["Cl", "4i", 0.159, 0, 0.9317], ["Cl", "4i", 0.3381, 0, 0.6309]]}}, "values": {"formation_energy_eV_per_atom": -1.284, "energy_above_hull_meV_per_atom": 7, "cohesive_energy_eV_per_atom": 2.95, "band_gap_eV": 0.41, "gap_is_direct": false, "least_direct_gap_eV": 0.56, "density_g_per_cm3": 3.71, "volume_Å3_per_atom": 26.63, "magnetic_order": "none", "formation_energy_with_spin_orbit_eV_per_atom": -1.287, "band_gap_with_spin_orbit_eV": 0.43, "least_direct_gap_with_spin_orbit_eV": 0.58, "dimensions_of_bonding": 3, "is_polar": false, "nearest_neighbours_Å": {"Au–Cl": 2.33, "Ag–Cl": 2.42, "K–Cl": 3.18}, "neighbours": {"K": "10 Cl at 3.18 to 3.94 Å [2 more Cl at 4.19 Å]", "Ag": "6 Cl (2 at 2.42, 2 at 2.70 and 2 at 2.75 Å) [AgCl₆ octahedron, uneven bonds, angles 84 to 96°]", "Au": "6 Cl (2 at 2.33, 2 at 2.35 and 2 at 3.06 Å) [AuCl₄ square]", "Cl1": "1 Au at 2.35 Å, 1 Ag at 2.70 Å (Au–Cl–Ag 180°) and 4 K (2 at 3.50 and 2 at 3.79 Å)", "Cl2": "1 Ag at 2.42 Å, 1 Au at 3.06 Å and 4 K (2 at 3.18 and 2 at 3.94 Å)", "Cl3": "1 Au at 2.33 Å, 1 Ag at 2.75 Å (Au–Cl–Ag 151°) and 2 K at 3.25 Å"}, "lowest_mixture_of_other_formulas": [{"formula": "KAuCl4", "space_group": "P2_1/c", "share_of_atoms": 0.6, "formation_energy_eV_per_atom": -1.166, "structure_is_from": "the Materials Project"}, {"formula": "AgCl", "space_group": "Fm-3m", "share_of_atoms": 0.2, "formation_energy_eV_per_atom": -0.673, "structure_is_from": "the Materials Project"}, {"formula": "KCl", "space_group": "Fm-3m", "share_of_atoms": 0.2, "formation_energy_eV_per_atom": -2.288, "structure_is_from": "the Materials Project"}], "energy_above_that_mixture_meV_per_atom": 7}, "notes_on_the_results": {"notes": ["With a gap as narrow as this crystal's, r²SCAN+rVV10 can put the wrong valley lowest, as it does in Ge.", "Through its 6 Cl, Ag shares corners with 6 Au. Through its 6 Cl, Au shares corners with 6 Ag. That count leaves out K.", "Another structure of this formula, one from the Materials Project in space group Fm-3m, lies 30 meV per atom above the crystal.", "No moments survive from a start with parallel spins.", "The band gap is indirect, from a point near k = (0, 0.25, 0) to the zone-boundary point k = (0.5, 0.5, −0.5). The least direct gap lies at a point near k = (0.44, 0.44, −0.25). Here k is in the reciprocal axes of the conventional cell."], "on_the_method": {"known_error": "On compounds with a large volume per atom in our tests, it missed measured formation enthalpies by 0.06 eV per atom and volumes by 1.7% on average. Its competing phases and elements may have used any of our builds. Put on one zero, their energies agreed within 0.13 meV per atom in nine of ten, but about one magnetic run in fifty ended in another state."}}, "run_times": {"relaxation_and_ground_state": ["The learned potential PET-MAD, first guess at the structure, which DFT may not use (10 atoms): 13 s on 4 vCPUs (AMD EPYC).", "r²SCAN+rVV10 single point, 2 runs (10 atoms): 11 s (48 k-points) and 28 s (36 k-points, spin-polarised) on 4 vCPUs (Intel Xeon).", "r²SCAN+rVV10 single point, 2 runs (10 atoms): 11 s (150 k-points) and 20 s (192 k-points) on 16 vCPUs (Intel Xeon).", "r²SCAN+rVV10 relaxation (10 atoms, 4×4×4 k-mesh, 6 steps): 14 s on 16 vCPUs (Intel Xeon).", "r²SCAN+rVV10 single point with band energies, 2 runs (10 atoms, 90 k-points): 8 s (bands at 31 k-points) and 18 s (bands at 150 k-points) on 16 vCPUs (Intel Xeon).", "r²SCAN+rVV10 single point with band energies (10 atoms, 90 k-points, bands at 15 k-points): 25 s on 4 vCPUs (Intel Xeon).", "r²SCAN+rVV10+SOC single point with band energies (10 atoms, 48 k-points, bands at 13 k-points): 14 s on 16 vCPUs (Intel Xeon).", "Together these used 28 vCPU-minutes."]}}